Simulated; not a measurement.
{"formula": "Li2PbCdBr6", "space_group": "R3", "property": "relaxed structure and formation energy", "method": {"name": "r²SCAN+rVV10", "program": "dft"}, "notes": ["A learned potential took the relaxation's first steps, and DFT finished it. No distortion of lower symmetry was looked for, except any that an order of spins or orbitals brings, so the crystal may be unstable against one.", "The values with spin–orbit coupling rest on a further run, with no atom moved. All the others leave it out. In our tests on four compounds of Pb, formation energies lay 0.12 eV per atom below measured enthalpies on average without the coupling, and 0.03 below with it.", "The hull is built from a list of measured and predicted phases of these elements, in the same method. Most of those were relaxed by a learned potential and then loosely by DFT, which in a few left the potential's cell as it was.", "Without spin–orbit coupling, which lowers free atoms of Tl, Pb, Bi and Po, the cohesive energy is too high.", "A label such as Li1 counts that element's sites, in the structure's order.", "The formation energy is relative to bcc Li, fcc Pb, hcp Cd and solid Br₂.", "Our list of phases has no other structure of this formula, so none was compared.", "Without spin–orbit coupling, the gap in r²SCAN+rVV10 of a halide of Tl or Pb is typically about 10% too narrow.", "With spin–orbit coupling a gap in r²SCAN+rVV10 is usually too narrow, so it needn't be nearer the real one than the gap without."], "values": {"formation_energy_eV_per_atom": -1.288, "energy_above_hull_meV_per_atom": 37, "cohesive_energy_eV_per_atom": 2.94, "band_gap_eV": 3.41, "gap_is_direct": false, "least_direct_gap_eV": 3.61, "density_g_per_cm3": 4.95, "volume_Å3_per_atom": 27.25, "magnetic_order": "none", "formation_energy_with_spin_orbit_eV_per_atom": -1.257, "band_gap_with_spin_orbit_eV": 3.07, "least_direct_gap_with_spin_orbit_eV": 3.14, "dimensions_of_bonding": 3, "is_polar": true, "nearest_neighbours_Å": {"Li–Br": 2.64, "Cd–Br": 2.74, "Pb–Br": 2.97}, "neighbours": {"Li1": "6 Br (3 at 2.64 and 3 at 2.85 Å) [LiBr₆ octahedron, angles 85 to 94°]", "Li2": "6 Br (3 at 2.70 and 3 at 2.82 Å) [LiBr₆ octahedron, angles 81 to 95°]", "Pb": "6 Br (3 at 2.97 and 3 at 3.07 Å) [PbBr₆ octahedron, angles 80 to 104°]", "Cd": "6 Br (3 at 2.74 and 3 at 2.83 Å) [CdBr₆ octahedron, angles 81 to 101°]", "Br1": "2 Li at 2.70 and 2.85 Å, 1 Cd at 2.74 Å and 1 Pb at 3.07 Å", "Br2": "2 Li at 2.64 and 2.82 Å, 1 Cd at 2.83 Å and 1 Pb at 2.97 Å"}, "shortest_distances_of_other_pairs_Å": {"Li–Cd": 3.72, "Li–Pb": 3.75}, "lowest_mixture_of_other_formulas": [{"formula": "LiBr", "space_group": "Fm-3m", "share_of_atoms": 0.4, "formation_energy_eV_per_atom": -1.736, "structure_is_from": "the Materials Project"}, {"formula": "CdBr2", "space_group": "P6_3mc", "share_of_atoms": 0.3, "formation_energy_eV_per_atom": -1.048, "structure_is_from": "the Materials Project"}, {"formula": "PbBr2", "space_group": "Pnma", "share_of_atoms": 0.3, "formation_energy_eV_per_atom": -1.055, "structure_is_from": "the Materials Project"}], "energy_above_that_mixture_meV_per_atom": 37}, "structure": {"cell": {"a": 7.019, "c": 19.165}, "sites": [["Li", "3a", 0, 0, 0], ["Li", "3a", 0, 0, 0.4967], ["Pb", "3a", 0, 0, 0.1957], ["Cd", "3a", 0, 0, 0.6908], ["Br", "9b", 0.0011, 0.3492, 0.7555], ["Br", "9b", 0.0097, 0.6204, 0.2602]], "relaxed_in": "r²SCAN+rVV10", "before_relaxation": {"source": "a calculated one from the Alexandria database", "space_group": "R3", "cell": {"a": 7.138, "c": 19.519}, "sites": [["Li", "3a", 0, 0, 0], ["Li", "3a", 0, 0, 0.4994], ["Pb", "3a", 0, 0, 0.1956], ["Cd", "3a", 0, 0, 0.6925], ["Br", "9b", 0.004, 0.3503, 0.757], ["Br", "9b", 0.0129, 0.6252, 0.2618]]}}, "notes_on_the_results": {"notes": ["Through its 6 Br, Li1 shares a face with 1 Pb, edges with 3 Cd, and corners with 6 Li (Li–Br–Li 135 to 144°) and 3 Pb. Through its 6 Br, Li2 shares a face with 1 Cd, edges with 3 Pb, and corners with 6 Li (Li–Br–Li 135 to 144°) and 3 Cd. Through its 6 Br, Pb shares a face with 1 Li, edges with 3 Li, and corners with 3 Li and 6 Cd. Through its 6 Br, Cd shares a face with 1 Li, edges with 3 Li, and corners with 3 Li and 6 Pb.", "No moments survive from a start with parallel spins.", "The band gap is indirect, from a point near k = (0.28, −0.17, 0.53) to the zone-boundary point k = (0, 0, 1.5). The least direct gap lies at the zone-boundary point k = (0, 0, 1.5). Here k is in the reciprocal axes of the conventional cell."], "on_the_method": {"known_error": "On compounds with a large volume per atom in our tests, it missed measured formation enthalpies by 0.06 eV per atom and volumes by 1.7% on average. Its competing phases and elements may have used any of our builds. Put on one zero, their energies agreed within 0.13 meV per atom in nine of ten, but about one magnetic run in fifty ended in another state."}}, "run_times": {"relaxation_and_ground_state": ["The learned potential PET-MAD, first guess at the structure, which DFT may not use (10 atoms): 11 s on 4 vCPUs (Intel Xeon).", "r²SCAN+rVV10 single point, 3 runs (10 atoms): from 10 s (25 k-points) to 24 s (162 k-points) on 4 vCPUs (Intel Xeon), summing to 52 s.", "r²SCAN+rVV10 relaxation (10 atoms, 50 k-points, 5 steps): 4 s on 16 vCPUs (AMD EPYC).", "r²SCAN+rVV10 single point with band energies, 3 runs (10 atoms, 50 k-points): from 8 s (bands at 15 k-points) to 27 s (bands at 33 k-points) on 4 vCPUs (Intel Xeon), summing to 61 s.", "r²SCAN+rVV10+SOC single point with band energies, 2 runs (10 atoms, 25 k-points): 8 s (bands at 10 k-points) and 11 s (with a search for the band edges over many further k-points) on 16 vCPUs (Intel Xeon).", "Together these used 14 vCPU-minutes."]}}